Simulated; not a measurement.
{"formula": "NaTlNpF6", "space_group": "P-31c", "property": "magnetic ground state among collinear orders", "method": {"name": "r²SCAN", "program": "dft", "known_error": "On compounds of Ce, Yb and the actinides in our tests, it told rightly whether a magnet has a net moment or is an antiferromagnet in 29 of 41, and gave moments to 30 of 43 that have no magnetic order."}, "notes": ["The moments are spins alone, and a site's is that within a sphere whose radius is about 0.4 of its atom's shortest bond.", "The values with spin–orbit coupling rest on a further run, with no atom moved and the spins started along c. All the others leave it out. A small change in an actinide's spin doesn't show that the coupling matters little.", "A partly filled 5f shell has several states in r²SCAN, and a calculation can end in one that is up to 0.1 eV per atom above the lowest, with another gap and another ranking of the magnetic orders.", "The moments on neptunium are the spins alone, without the orbital moment, which opposes the spin and is usually as large or larger. The real moments on neptunium, and their order, may be quite different, or they may vanish.", "r²SCAN puts the filled 5f levels of neptunium too high and the empty ones too low, so the real gap may be much wider than r²SCAN's, as it was by 1.5 to 2 eV in our tests of three dioxides.", "With spin–orbit coupling a gap in r²SCAN is usually too narrow, so it needn't be nearer the real one than the gap without."], "caution": "Some of these results are doubtful; see the notes after them.", "values": {"magnetic_order": "antiferromagnetic", "kind_of_order_is_decided_in_this_method": true, "net_moment_μB_per_formula_unit": 0.0, "site_moments_μB": {"Np": [2.57, -2.57]}, "with_spin_orbit": {"sizes_of_spin_moments_μB": {"Np": 2.45}}, "without_it_on_the_same_k_points": {"sizes_of_spin_moments_μB": {"Np": 2.57}}, "list_of_orders_from_another_structure_or_filling": [{"order": "the ground state's order (spins opposed in 2/3 of the Np–Np pairs at 6.02 Å and 2/3 at 6.73 Å)", "energy_meV_per_magnetic_atom": -748}, {"order": "spins opposed in 2/3 of the Np–Np pairs at 6.02 Å and half at 6.73 Å", "energy_meV_per_magnetic_atom": -748}, {"order": "spins opposed in 2/3 of the Np–Np pairs at 6.02 Å and 1/3 at 6.73 Å", "energy_meV_per_magnetic_atom": -542}, {"order": "spins opposed in none of the Np–Np pairs at 6.02 Å and all at 6.73 Å", "energy_meV_per_magnetic_atom": -374}, {"order": "parallel spins", "energy_meV_per_magnetic_atom": 0}]}, "structure": {"cell": {"a": 6.058, "c": 11.343}, "sites": [["Na", "2c", "1/3", "2/3", 0.25], ["Tl", "2b", 0, 0, 0], ["Np", "2d", "2/3", "1/3", 0.25], ["F", "12i", 0.017, 0.3803, 0.6471]], "relaxed_in": "r²SCAN", "starting_structure": "a calculated one from the Alexandria database"}, "ground_state": {"method": "r²SCAN", "program": "dft", "energy_above_hull_meV_per_atom": 64}, "notes_on_the_results": {"notes": ["By their coarse meshes of k-points, the list's energies can be several meV off.", "Spins are opposed in 2/3 of the Np–Np pairs at 6.06 Å and in 2/3 at 6.66 Å. The spins form alternating (110) layers, 3.0 Å apart. With its spins parallel, the net moment is 3.00 μB per formula unit, which counts the spin outside the spheres too.", "This is the lowest state found from nine collinear starts. The list's distances and energies, per Np, are from rougher runs with fewer k-points, on the structure to which parallel spins first relaxed. With the full k-points, this state lies 10.3 meV per Np below parallel spins. The list leaves out further states, from +0.4 up. In the list, the states at −374 and 0 are metals.", "The starting structure's symmetry leaves electrons in a partly filled degenerate level, which this order's lower symmetry splits. Parallel spins weren't found with the same distortion, so the small difference between the two may hold more than a coupling of the spins.", "Spin–orbit coupling, which the search of orders leaves out, splits an f shell's levels by itself, so the real crystal may gain nothing by distorting.", "The list is from before parallel spins gained 745 meV per Np, so its differences hold much of that gain, and aren't couplings of the spins.", "The ground state's band edges weren't searched for again with spin–orbit coupling, so its gap with that may be too wide."]}}